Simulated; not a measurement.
{"formula": "SrRuIn4", "space_group": "Pmma", "property": "relaxed structure and formation energy", "method": {"name": "r²SCAN", "program": "dft", "known_error": "On alloys and other crystals with few anions or none in our tests, it missed measured formation enthalpies by 0.05 eV per atom and volumes by 1.5% on average. Its competing phases and elements may have used any of our builds. Put on one zero, their energies agreed within 0.13 meV per atom in nine of ten, but about one magnetic run in fifty ended in another state."}, "notes": ["A learned potential took the relaxation's first steps, and DFT finished it. No distortion of lower symmetry was looked for, except any that an order of spins or orbitals brings, so the crystal may be unstable against one.", "The hull is built from a list of measured and predicted phases of these elements, in the same method. Most of those were relaxed by a learned potential and then loosely by DFT, which in a few left the potential's cell as it was.", "In our tests the cohesive energies of 22 transition metals missed by 0.4 eV per atom on average, and a compound carries its elements' errors in proportion.", "The states at the Fermi level are averaged over about 0.1 eV.", "A label such as In1 counts that element's sites, in the structure's order.", "The formation energy is relative to fcc Sr (ferromagnetic in r²SCAN, unlike the real metal; the moments lower that metal by about 8 meV per Sr atom), hcp Ru and tetragonal In.", "Our list of phases has no other structure of this formula, so none was compared."], "structure": {"cell": {"a": 8.641, "b": 4.371, "c": 7.739}, "sites": [["Sr", "2e", 0.25, 0, 0.3897], ["Ru", "2e", 0.25, 0, 0.8104], ["In", "2a", 0, 0, 0], ["In", "2f", 0.25, 0.5, 0.0537], ["In", "4j", 0.0702, 0.5, 0.6915]], "relaxed_in": "r²SCAN", "before_relaxation": {"source": "a calculated one from the Alexandria database", "space_group": "Pmma", "cell": {"a": 8.689, "b": 4.408, "c": 7.786}, "sites": [["Sr", "2e", 0.25, 0, 0.3901], ["Ru", "2e", 0.25, 0, 0.8087], ["In", "2a", 0, 0, 0], ["In", "2f", 0.25, 0.5, 0.0546], ["In", "4j", 0.0691, 0.5, 0.6901]]}}, "values": {"formation_energy_eV_per_atom": -0.348, "energy_above_hull_meV_per_atom": 70, "cohesive_energy_eV_per_atom": 3.3, "band_gap_eV": 0.0, "states_at_fermi_level_per_eV_per_atom": 0.61, "unenhanced_sommerfeld_coefficient_mJ_per_K2_per_mol_of_atoms": 1.43, "density_g_per_cm3": 7.36, "volume_Å3_per_atom": 24.36, "magnetic_order": "none", "dimensions_of_bonding": 3, "is_polar": false, "nearest_neighbours_Å": {"Ru–In": 2.61, "Sr–Ru": 3.26}, "neighbours": {"Sr": "1 Ru at 3.26 Å and 12 In at 3.40 to 3.71 Å", "Ru": "8 In (2 at 2.61, 4 at 2.83 and 2 at 2.88 Å) and 1 Sr at 3.26 Å", "In1": "2 Ru at 2.61 Å (180° apart), 8 In (4 at 3.10 and 4 at 3.29 Å) and 2 Sr at 3.71 Å [cuboctahedron]", "In2": "2 Ru at 2.88 Å, 8 In (4 at 3.10, 2 at 3.20 and 2 at 3.40 Å) and 2 Sr at 3.40 Å [distorted cuboctahedron]", "In3": "2 Ru at 2.83 Å, 6 In at 3.11 to 3.40 Å and 4 Sr (2 at 3.56 and 2 at 3.58 Å)"}, "lowest_mixture_of_other_formulas": [{"formula": "SrIn2", "space_group": "P6_3/mmc", "share_of_atoms": 0.5, "formation_energy_eV_per_atom": -0.621, "structure_is_from": "the Materials Project"}, {"formula": "RuIn3", "space_group": "P4_2/mnm", "share_of_atoms": 0.444, "formation_energy_eV_per_atom": -0.243, "structure_is_from": "the Materials Project"}, {"formula": "Ru", "share_of_atoms": 0.056}], "energy_above_that_mixture_meV_per_atom": 70}, "notes_on_the_results": {"notes": ["No lower state came from starting with parallel or opposed spins."]}, "run_times": {"relaxation_and_ground_state": ["The learned potential PET-MAD, first guess at the structure, which DFT may not use (12 atoms): 16 s on 4 vCPUs (AMD EPYC).", "r²SCAN single point, 6 runs (12 atoms): from 13 s (112 k-points, light settings) to 40 s (108 k-points, spin-polarised, light settings) on 4 vCPUs (AMD EPYC), summing to 2.0 min.", "r²SCAN single point, 5 runs: from 10 s (12 atoms, 320 k-points) to 18 s (24 atoms, 54 k-points, spin-polarised, light settings) on 16 vCPUs (AMD EPYC), summing to 75 s.", "r²SCAN relaxation (12 atoms, 144 k-points, 6 steps): 14 s on 16 vCPUs (AMD EPYC).", "r²SCAN single point with band energies (12 atoms, 168 k-points, bands at 158 k-points): 14 s on 16 vCPUs (AMD EPYC).", "Together these used 37 vCPU-minutes."]}}